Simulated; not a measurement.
{"material": "amorphous SiO₂/largely crystalline HfO₂ with an oxide layer of 50% Al and 50% Na", "family": "dipole layers between amorphous silica and largely crystalline hafnia", "design": {"dopant": "Na", "codopant": "Al", "share": 50}, "added_cations_1e14_per_cm2": {"Al": 3.63, "Na": 3.63}, "method": "Learned potentials made this structure. NEP89 quenched the two films, and PET-MAD relaxed them, and then, with every mass set to 25 u, melted the middle of the stack at 5000 K, held it at 3200 K for 4.5 ps, cooled it to 1400 K in 9 ps and then to 100 K, and relaxed it. r²SCAN at 500 eV (PAW, Γ point, dipole correction) then relaxed it for up to 12 steps, towards 0.12 eV/Å. Atoms tagged 0 stayed where the potentials put them, and those tagged 2 moved as one body. The undoped stacks' and crystalline oxides' values were calculated beforehand in the DFT code, with the same PAW files. A threshold shift is the vacuum step of a blank, which is the same stack with a layer of HfO₂, less this stack's.", "check_against_measurements": "This method missed its check: for six elements, differences between mean shifts were 0.32 V off, where 0.25 was allowed and predicting no change gives 0.44. That supports a large change's direction, and not its size. The other quantities are unchecked. Measured with Al alone, in other stacks: +40 mV for each 10¹⁴/cm² (Suarez-Segovia et al., IEEE Electron Device Letters), and +0.12 V for 0.56 nm of its oxide (Zheng et al., IEEE Transactions on Electron Devices, 2022). No measured shift was compared for Na.", "limits": "There is no silicon channel, gate metal or fixed charge, and the layer was put at the interface by hand. The potentials have no explicit long-range electrostatics. PET-MAD's energies favour large dipoles more than r²SCAN's do, so it probably exaggerates differences between layers. The slab's free faces can set its gap. The melt's height is fixed by an assumed volume for each oxide, which the added thickness mostly repeats.", "note": "This is one small glass. Its step scatters from glass to glass by 0.6 to 1.2 V, depending on the layer, so only the mean of many is a prediction. A state's shares are as the DFT code divides it among the atoms, and another division would give other shares.", "zero_of_the_shifts": "The blank only adds HfO₂ to HfO₂, which should shift nothing, yet its vacuum step lies 0.26 ± 0.05 V from that of the stack with no layer, for an unknown cause. So the zero of these shifts is unsure by about that much, and those from the blank were mostly more negative than the measured ones.", "threshold_shift_of_all_cells_V": {"mean": -0.811, "standard_error": 0.077, "cells": 125, "mean_from_the_stack_with_no_layer": -0.545}, "r2SCAN": {"vacuum_step_hafnia_less_silica_eV": -1.42, "slab_gap_eV": 3.982, "highest_filled_state_shares": {"O": 0.94, "Si": 0.04, "Hf": 0.01, "Na": 0.01, "Al": 0.0}, "lowest_empty_state_shares": {"O": 0.4, "Si": 0.01, "Hf": 0.58, "Na": 0.0, "Al": 0.0}, "threshold_shift_V": 0.003, "largest_force_left_eV_per_angstrom": 0.066, "dopants": {"Al": {"effective_coordination_number": 4.19, "oxygen_bond_angstrom": 1.791, "share_of_its_oxygens_on_Si": 0.53, "share_of_its_oxygens_on_Hf": 0.59}, "Na": {"effective_coordination_number": 4.66, "oxygen_bond_angstrom": 2.442, "share_of_its_oxygens_on_Si": 0.53, "share_of_its_oxygens_on_Hf": 0.59}}, "Si_O_Si_bridges": 41, "oxygens_on_one_Si": 14, "O_O_bonds": 0}, "structure_from_the_learned_potentials": {"cell_angstrom": [10.5, 10.5, 28.0], "elements": "O O O O O O Si O O O O O Si Si O O Si O O Si O O Si Si O O O Si O Si Si O O O O O Si O O O Si O O Si Si Si O Si Si Si Si Si O O Si Si O O O O O Si O O Si O O O O O O O Hf O Hf Hf O Hf Hf Hf O Hf O O O O O O O Hf Hf O Hf Hf O O O O Hf O O O Hf O O O O Hf O O O O O Hf O O O Hf Hf Hf O Hf O O O Hf Hf O O O O O O O O O O Hf Hf O O O Hf O O O O Na O O Al O O Al O Na Na Al Na Al", "tags": "1101110100001111010000111111010101100110101000101111100111111001100000012111212122221221212121112122112121121112211121111222212211221222212111221111111111111111", "positions_angstrom": [[8.651, 4.321, 10.659], [3.12, 0.664, 14.1], [5.738, 10.232, 6.143], [4.728, 9.076, 12.848], [2.349, 5.595, 12.666], [4.755, 2.834, 14.907], [6.43, 6.566, 7.371], [7.237, 5.672, 12.466], [1.25, 0.537, 7.256], [0.655, 1.933, 5.136], [3.642, 8.702, 6.581], [6.142, 5.999, 8.893], [5.096, 2.478, 11.611], [4.988, 6.631, 9.853], [10.062, 1.345, 8.921], [4.038, 10.068, 10.458], [0.728, 7.141, 7.772], [4.633, 2.015, 10.136], [9.621, 7.134, 5.225], [8.644, 1.46, 8.11], [10.139, 5.967, 7.529], [3.02, 0.403, 5.463], [3.829, 5.177, 12.189], [9.461, 1.321, 13.094], [6.705, 10.003, 11.206], [9.097, 2.006, 11.671], [0.9, 7.99, 11.906], [10.0, 5.54, 14.477], [0.461, 9.756, 5.03], [5.211, 9.343, 11.337], [0.999, 1.764, 8.292], [4.175, 5.504, 10.631], [2.16, 6.698, 7.12], [0.693, 7.578, 9.36], [6.627, 2.98, 11.514], [4.944, 6.432, 6.657], [1.363, 0.512, 5.639], [7.791, 2.309, 9.219], [8.556, 10.486, 13.137], [7.773, 0.113, 7.884], [3.688, 0.868, 9.502], [8.379, 9.39, 5.714], [9.724, 5.23, 12.925], [7.14, 9.61, 6.771], [4.124, 10.233, 6.52], [3.674, 7.267, 7.292], [5.149, 1.305, 12.732], [10.28, 2.947, 6.12], [10.32, 7.902, 10.726], [8.046, 9.421, 11.996], [1.559, 0.76, 14.476], [8.053, 2.842, 10.731], [9.232, 6.718, 10.841], [0.056, 8.493, 7.176], [9.87, 8.713, 5.724], [4.623, 1.408, 14.28], [0.55, 0.851, 13.229], [9.282, 9.192, 10.922], [4.045, 3.557, 12.217], [0.331, 6.988, 14.477], [9.212, 2.265, 14.388], [9.252, 5.818, 6.173], [8.962, 2.128, 6.658], [5.515, 7.752, 10.907], [8.652, 5.529, 11.734], [9.746, 4.379, 5.529], [3.961, 7.389, 8.887], [6.796, 8.162, 7.434], [7.65, 5.815, 6.578], [4.055, 0.388, 8.014], [0.745, 3.134, 7.436], [2.197, 1.588, 9.397], [5.185, 6.664, 21.44], [8.74, 4.125, 19.216], [5.301, 0.386, 17.424], [8.499, 5.4, 17.523], [5.184, 2.78, 22.913], [6.868, 8.158, 18.786], [3.434, 4.076, 22.543], [8.648, 0.103, 17.717], [1.685, 2.781, 22.915], [6.936, 9.328, 22.54], [10.435, 0.298, 21.154], [6.934, 2.827, 20.958], [3.759, 9.422, 16.852], [5.187, 8.033, 22.911], [5.184, 10.473, 22.965], [2.761, 7.066, 17.072], [3.432, 2.826, 20.958], [1.202, 7.975, 16.049], [3.435, 9.327, 22.54], [5.13, 9.581, 18.982], [6.932, 4.077, 22.543], [10.316, 2.887, 18.811], [7.079, 1.476, 17.36], [9.934, 8.888, 16.975], [3.435, 0.299, 21.151], [1.376, 2.011, 15.51], [8.682, 6.663, 21.441], [10.438, 8.077, 20.954], [1.619, 9.288, 18.477], [8.674, 1.534, 19.314], [10.435, 9.324, 22.542], [1.695, 1.629, 19.231], [3.436, 5.549, 21.154], [9.665, 3.593, 16.999], [0.296, 6.469, 17.378], [1.684, 6.663, 21.438], [10.389, 1.169, 17.456], [7.551, 8.19, 12.901], [3.438, 4.6, 17.679], [8.685, 8.032, 22.912], [8.684, 10.474, 22.97], [7.084, 2.898, 18.819], [5.183, 2.031, 19.174], [4.832, 5.911, 13.184], [10.435, 2.824, 20.961], [1.772, 0.47, 17.412], [10.335, 7.992, 18.838], [3.279, 2.994, 18.804], [6.801, 4.321, 17.519], [5.186, 1.414, 21.44], [3.436, 8.076, 20.956], [1.684, 5.222, 22.966], [5.184, 5.223, 22.967], [4.376, 8.884, 14.794], [1.684, 1.413, 21.442], [8.686, 2.782, 22.916], [8.741, 6.781, 19.269], [1.379, 4.147, 18.84], [8.681, 5.222, 22.969], [6.933, 5.549, 21.153], [1.797, 6.885, 19.38], [6.938, 8.077, 20.955], [1.684, 8.031, 22.91], [6.937, 0.301, 21.153], [1.685, 10.472, 22.968], [3.519, 8.232, 18.723], [10.434, 4.077, 22.545], [2.578, 7.974, 14.422], [5.1, 7.005, 19.2], [6.958, 9.521, 17.199], [8.686, 1.414, 21.444], [10.432, 5.549, 21.155], [0.594, 4.463, 14.957], [1.303, 10.023, 15.548], [8.706, 5.665, 15.419], [7.895, 8.077, 15.422], [7.192, 6.922, 17.312], [5.323, 0.242, 15.233], [6.228, 7.005, 13.115], [8.686, 9.321, 19.193], [5.761, 7.564, 14.848], [10.356, 2.975, 15.52], [3.477, 1.546, 17.357], [2.871, 4.002, 15.074], [6.639, 3.98, 14.068], [1.938, 5.663, 18.031], [5.209, 5.829, 16.883], [1.654, 7.109, 13.149]]}, "structure_after_r2SCAN": {"cell_angstrom": [10.5, 10.5, 28.0], "elements": "O O O O O O Si O O O O O Si Si O O Si O O Si O O Si Si O O O Si O Si Si O O O O O Si O O O Si O O Si Si Si O Si Si Si Si Si O O Si Si O O O O O Si O O Si O O O O O O O Hf O Hf Hf O Hf Hf Hf O Hf O O O O O O O Hf Hf O Hf Hf O O O O Hf O O O Hf O O O O Hf O O O O O Hf O O O Hf Hf Hf O Hf O O O Hf Hf O O O O O O O O O O Hf Hf O O O Hf O O O O Na O O Al O O Al O Na Na Al Na Al", "tags": "1101110100001111010000111111010101100110101000101111100111111001100000012111212122221221212121112122112121121112211121111222212211221222212111221111111111111111", "positions_angstrom": [[8.697, 4.289, 10.548], [3.092, 0.706, 13.899], [5.738, 10.232, 6.143], [4.682, 9.103, 12.789], [2.345, 5.531, 12.563], [4.796, 2.752, 14.83], [6.43, 6.566, 7.371], [7.326, 5.589, 12.405], [1.25, 0.537, 7.256], [0.655, 1.933, 5.136], [3.642, 8.702, 6.581], [6.142, 5.999, 8.893], [5.107, 2.445, 11.556], [4.962, 6.584, 9.837], [10.057, 1.351, 8.92], [4.012, 10.021, 10.42], [0.728, 7.141, 7.772], [4.653, 1.97, 10.088], [9.621, 7.134, 5.225], [8.644, 1.46, 8.11], [10.139, 5.967, 7.529], [3.02, 0.403, 5.463], [3.817, 5.086, 12.098], [9.428, 1.261, 12.961], [6.691, 9.926, 11.104], [9.024, 1.947, 11.558], [0.93, 8.01, 11.873], [10.043, 5.426, 14.37], [0.461, 9.756, 5.03], [5.192, 9.301, 11.288], [0.999, 1.764, 8.292], [4.154, 5.406, 10.536], [2.16, 6.698, 7.12], [0.737, 7.576, 9.346], [6.602, 3.037, 11.438], [4.944, 6.432, 6.657], [1.363, 0.512, 5.639], [7.739, 2.319, 9.151], [8.53, 10.424, 13.05], [7.773, 0.113, 7.884], [3.672, 0.84, 9.495], [8.379, 9.39, 5.714], [9.811, 5.084, 12.817], [7.14, 9.61, 6.771], [4.124, 10.233, 6.52], [3.674, 7.267, 7.292], [5.229, 1.262, 12.654], [10.28, 2.947, 6.12], [10.351, 7.898, 10.694], [8.032, 9.358, 11.903], [1.543, 0.688, 14.295], [8.018, 2.85, 10.652], [9.307, 6.681, 10.82], [0.056, 8.493, 7.176], [9.87, 8.713, 5.724], [4.622, 1.34, 14.174], [0.524, 0.814, 13.058], [9.282, 9.158, 10.844], [3.995, 3.465, 12.156], [0.343, 6.882, 14.364], [9.18, 2.215, 14.244], [9.252, 5.818, 6.173], [8.962, 2.128, 6.658], [5.472, 7.669, 10.942], [8.732, 5.457, 11.659], [9.746, 4.379, 5.529], [3.961, 7.389, 8.887], [6.796, 8.162, 7.434], [7.65, 5.815, 6.578], [4.055, 0.388, 8.014], [0.745, 3.134, 7.436], [2.19, 1.571, 9.398], [5.12, 6.474, 21.244], [8.669, 3.944, 19.05], [5.244, 0.234, 17.288], [8.435, 5.229, 17.358], [5.12, 2.59, 22.717], [6.804, 7.982, 18.593], [3.37, 3.886, 22.347], [8.588, -0.09, 17.521], [1.62, 2.591, 22.72], [6.871, 9.137, 22.345], [10.37, 0.108, 20.959], [6.87, 2.637, 20.763], [3.734, 9.23, 16.696], [5.123, 7.842, 22.715], [5.12, 10.283, 22.769], [2.769, 6.858, 16.908], [3.368, 2.636, 20.762], [1.241, 7.874, 15.936], [3.37, 9.137, 22.345], [5.073, 9.393, 18.828], [6.868, 3.886, 22.347], [10.244, 2.706, 18.632], [7.028, 1.304, 17.177], [9.855, 8.748, 16.768], [3.37, 0.109, 20.955], [1.328, 1.884, 15.392], [8.618, 6.473, 21.245], [10.374, 7.887, 20.758], [1.546, 9.048, 18.136], [8.612, 1.346, 19.126], [10.37, 9.134, 22.346], [1.623, 1.433, 19.046], [3.371, 5.359, 20.958], [9.596, 3.441, 16.844], [0.281, 6.34, 17.191], [1.62, 6.473, 21.243], [10.31, 1.011, 17.265], [7.553, 8.116, 12.789], [3.403, 4.422, 17.534], [8.621, 7.842, 22.716], [8.62, 10.283, 22.774], [7.027, 2.719, 18.619], [5.126, 1.828, 18.983], [4.868, 5.796, 13.054], [10.371, 2.634, 20.765], [1.692, 0.335, 17.21], [10.265, 7.818, 18.633], [3.217, 2.812, 18.616], [6.749, 4.144, 17.322], [5.121, 1.223, 21.244], [3.371, 7.886, 20.76], [1.62, 5.032, 22.77], [5.12, 5.033, 22.772], [4.413, 8.737, 14.692], [1.62, 1.223, 21.247], [8.622, 2.592, 22.72], [8.689, 6.591, 19.076], [1.318, 3.954, 18.619], [8.616, 5.032, 22.773], [6.869, 5.359, 20.957], [1.743, 6.699, 19.197], [6.874, 7.887, 20.759], [1.62, 7.841, 22.714], [6.873, 0.111, 20.957], [1.621, 10.282, 22.772], [3.482, 8.028, 18.542], [10.369, 3.887, 22.349], [2.614, 7.84, 14.33], [5.047, 6.802, 19.014], [6.881, 9.351, 17.025], [8.622, 1.224, 21.248], [10.368, 5.359, 20.959], [0.625, 4.354, 14.892], [1.3, 9.909, 15.321], [8.714, 5.512, 15.268], [7.946, 7.918, 15.261], [7.132, 6.75, 17.128], [5.254, 0.14, 15.124], [6.269, 6.884, 12.977], [8.629, 9.139, 19.007], [5.804, 7.44, 14.69], [10.335, 2.868, 15.381], [3.409, 1.372, 17.174], [2.872, 3.859, 14.885], [6.743, 3.885, 14.058], [1.896, 5.484, 17.839], [5.153, 5.631, 16.676], [1.662, 7.041, 13.058]]}, "run_times": ["melt and quench of 2 cells with the learned potential PET-MAD, 64 runs (160 atoms): 2,497 to 6,176 s each on 4 vCPUs (AMD EPYC, Intel Xeon).", "r²SCAN relaxation, 125 runs (160 atoms): 102 to 936 s each on 16 vCPUs (AMD EPYC, Intel Xeon).", "HSE06 single point, 4 runs (160 atoms): 386 to 855 s each on 16 vCPUs (AMD EPYC, Intel Xeon)."]}